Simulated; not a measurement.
{"formula": "Y2BiAs", "space_group": "R-3m", "property": "optical response and colour of a metal", "method": {"name": "r²SCAN+rVV10", "program": "dft", "known_error": "In our tests on 21 metals, its reflectance near 633 nm missed the measured one by 4 percentage points in the median, but by 19 to 28 in copper, TiN and AuAl₂, and in an earlier test by 38 in VN."}, "notes": ["The spectrum is that of independent particles, without local fields or spin–orbit coupling. The free electrons' damping isn't calculated, but taken as 0.1 eV. The transitions between bands are smeared by 0.1 eV, and their lifetimes, which would smooth peaks and dips, are left out.", "A reflectance is a flat surface's at normal incidence, and the colour is that of its mirror reflection in daylight. They and ε are means over polarisations. The film is free-standing and has that mean ε, and the sunlight is AM1.5G. The sphere is far smaller than the wavelength, and a value for a range is a mean over photon energy. The dip is the lowest clear local minimum from 390 to 750 nm, and its place is only rough.", "The lowest plasmon is taken as the first energy at which ε₁ rises through zero with an ε₂ under 2, or under 5 if that zero is sharp. The strongest peak of energy loss can lie far higher. Over 8 eV ε₁ often grazes zero, so the plasmon can be many eV wide, and another zero could have counted. Its energy hasn't been tested against measurement."], "values": {"unscreened_plasma_energy_of_free_electrons_eV": 2.37, "least_unscreened_plasma_energy_over_polarisations_eV": 2.23, "polarisation_of_plasmon_and_onset": "none, as they are those of the mean ε", "lowest_plasmon_eV": 15.6, "interband_onset_eV": null, "reflectance_percent": {"450 nm": 38, "550 nm": 34, "633 nm": 36, "650 nm": 37}, "permittivity_at_633_nm": {"ε1": 7.4, "ε2": 10}, "dip_in_reflectance": {"wavelength_nm": 560, "reflectance_percent": 34}, "interband_ε2": {"0.5 eV": 4.1, "0.75 eV": 6.5, "1 eV": 10, "1.25 eV": 13, "1.5 eV": 13, "2 eV": 9.9, "3 eV": 13, "5 eV": 9.9}, "colour_CIELAB": {"L*": 65, "a*": 3, "b*": -4, "C*": 5}, "sunlight_absorbed_by_an_opaque_piece_percent": 61, "daylight_through_a_10_nm_film_percent": 41, "width_of_hyperbolic_range_eV": 0.0, "absorption_of_a_small_sphere_in_water_um2_per_um3": {"400 to 700 nm": 10, "700 to 1350 nm": 5.4}, "mean_interband_ε2_from_800_to_2500_nm": 9.7}, "structure": {"cell": {"a": 4.248, "c": 21.178}, "sites": [["Y", "6c", 0, 0, 0.2427], ["Bi", "3a", 0, 0, 0], ["As", "3b", 0, 0, 0.5]], "relaxed_in": "r²SCAN+rVV10", "starting_structure": "a calculated one from the Alexandria database"}, "ground_state": {"method": "r²SCAN+rVV10", "program": "dft", "energy_above_hull_meV_per_atom": 30, "magnetic_order": "none"}, "notes_on_the_results": {"notes": ["The free electrons' plasma energy is 2.37 eV (2.4 across c and 2.2 along c). The mean ε₁ first rises through zero at 0.52 eV, but with an ε₂ of 8.2 that is too damped to count as a plasmon. The lowest zero that is sharp, or has little loss, is the plasmon at 15.60 eV. By axis, the lowest plasmons are: none under 8 eV (a zero at 0.51 eV is too damped) across c and 0.53 eV along c.", "Up to 8 eV, the mean ε₂ of the transitions between bands has local peaks of 13 at 1.4 eV and 14 at 3.2 eV. It is already over 1 at 0.3 eV, the lowest energy that is looked at, so no onset is given. A clear window, in which it stays under 1 just above the plasmon, is looked for only where the plasmon lies under 5 eV.", "At 633 nm, depending on the polarisation, it reflects 33% across c and 42% along c, a contrast of 9 points.", "Between 0.5 and 5 eV, a small sphere of it in water absorbs with its most prominent peak at 0.50 eV, where its cross-section for each volume is 7.4 μm² per μm³ and ε is −2.6 + 4.0i for the polarisation that absorbs most. By 5 eV that cross-section has risen further, to 45. The sphere's plasmon needs ε₁ near −3.5 and a small ε₂.", "From 5.14 eV to 5.21 eV, ε₁ is negative for one polarisation and positive for another. But to count as hyperbolic it has to be larger in size than ε₂ in both, and no such range is 0.05 eV wide. Within that stretch it comes nearest at 5.18 eV, where ε is 0.26 + 9.8i across c and −0.35 + 11i along c.", "The remaining notes are on the crystal's structure and ground state.", "Spin–orbit coupling takes the ground state's density of states at the Fermi level from 0.13 to 0.16 per eV per atom."]}, "run_times": {"this_property": ["r²SCAN+rVV10 single point with independent-particle optics (4 atoms, 500 k-points, 68 bands, k·p interpolation between the k-points): 32 s on 4 vCPUs (AMD EPYC)."]}}